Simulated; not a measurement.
{"formula": "BaV12S16", "space_group": "Cm", "property": "refractive index and optical absorption", "method": {"name": "r²SCAN by independent particles, moved to HSE06's gap, without excitons, local fields, phonons or spin–orbit coupling", "program": "dft", "known_error": "We have no test on magnets, and in our tests on 54 other crystals with direct gaps over 1.2 eV, it missed the refractive index measured below the gap by 3% on average."}, "notes": ["HSE06 can open a false gap in a magnetic chalcogenide, pnictide or intermetallic compound of V, Cr, Fe, Co or Ni that is really a metal, or make a real gap far too wide: in one of our tests three times the measured one.", "The onsets share the error of HSE06's gap. In our tests on 44 magnetic insulators of 3d metals, HSE06 missed the measured gap, mostly an edge of absorption, by 0.7 eV on average, and was usually too wide.", "Coordinates of k are in the reciprocal axes of the conventional cell.", "The remaining notes are on the crystal's structure and ground state.", "r²SCAN can choose the wrong magnetic order, or give one to a crystal that really has none."], "caution": "Some of these results are doubtful; see the notes after them.", "values": {"refractive_index_at_long_wavelengths": 3.26, "electronic_permittivity": 10.6, "refractive_index_at_589_nm": 3.81, "refractive_index_at_589_nm_by_polarisation": {"at 26° from c": 3.62, "at 25° from b": 3.75, "nearly perpendicular to the bc plane": 4.04}, "birefringence_at_long_wavelengths": 0.339, "birefringence_at_589_nm": 0.419, "abbe_number": null, "onset_of_direct_absorption_at_1_per_μm_eV": 1.38, "onset_above_band_gap_eV": 0.03, "onset_of_direct_absorption_at_10_per_μm_eV": 1.59, "direct_absorption_at_589_nm_per_μm": 24, "efficiency_of_an_ideal_solar_cell_0.5_μm_thick_by_direct_absorption_percent": 32.6}, "structure": {"cell": {"a": 18.574, "b": 6.929, "c": 9.349, "beta": 119.55}, "sites": [["Ba", "2a", 0.0006, 0, 0.0023], ["V", "2a", 0.0643, 0, 0.4818], ["V", "2a", 0.1804, 0, 0.8755], ["V", "2a", 0.2579, 0, 0.6469], ["V", "2a", 0.5635, 0, 0.4784], ["V", "2a", 0.6766, 0, 0.8737], ["V", "2a", 0.7554, 0, 0.6407], ["V", "4b", 0.2457, 0.2534, 0.3611], ["V", "4b", 0.3182, 0.2468, 0.1246], ["V", "4b", 0.4359, 0.2494, 0.5146], ["S", "2a", 0.0244, 0, 0.6901], ["S", "2a", 0.1568, 0, 0.359], ["S", "2a", 0.3233, 0, 0.9529], ["S", "2a", 0.3338, 0, 0.3331], ["S", "2a", 0.524, 0, 0.6884], ["S", "2a", 0.6547, 0, 0.3542], ["S", "2a", 0.82, 0, 0.9514], ["S", "2a", 0.8342, 0, 0.3314], ["S", "4b", 0.1658, 0.2496, 0.6671], ["S", "4b", 0.1738, 0.2492, 0.0478], ["S", "4b", 0.3482, 0.251, 0.6509], ["S", "4b", 0.4754, 0.2505, 0.302]], "relaxed_in": "r²SCAN", "starting_structure": "a calculated one from the Materials Project"}, "ground_state": {"method": "r²SCAN", "program": "dft", "energy_above_hull_meV_per_atom": 7, "magnetic_order": "ferrimagnetic"}, "notes_on_the_results": {"notes": ["Every transition is moved up by 0.97 eV, which makes the least direct gap 1.37 eV, as in HSE06. That is also its band gap, to within 0.02 eV. The calculated cell is nearly 2 copies of a smaller one, whose bands it folds together, so the least direct gap here may be an indirect gap of that smaller cell.", "The transition across r²SCAN's least direct gap, at the zone-boundary point k = (0.5, 0.5, −0.5) in this cell's folded zone, is weak: its Kane energy 2|p|²/m is 0.04 eV, as a mean over polarisations. That is summed over the 2 transitions within about 0.03 eV of the lowest. The first transition at that point whose mean Kane energy is 1 eV or more lies 2.39 eV higher.", "Some polarisation reaches 1 per μm at 1.37 eV, and at 1.49 eV all of them do, a spread of 0.13 eV. The first polarisation lies at 37° from b and the last at 58° from a, 85° apart.", "Up to 8 eV, the mean ε₂, smoothed by 0.1 eV, has peaks of 9.7 at 2.7 eV and 8.5 at 5.1 eV.", "Light of 589 nm lies above the direct gap, so the index there is the real part of a complex one, which we haven't tested and which can change fast with the wavelength. The mean index doesn't rise from 656 nm to 486, where it is 3.70 and 3.32, so it has no Abbe number.", "Sunlight (AM1.5G) offers 34.6 mA/cm² above the band gap of 1.35 eV, of which a film 500 nm thick on a mirror, with no reflection at its front, absorbs 33.6. With only the radiative loss of a perfect absorber with that gap, a film's efficiency would be 32.6%. That is as uncertain as the absorption near the edge.", "The shift exceeds the gap that it corrects, so the strength of the absorption near the edge is uncertain. Where that absorption is strong, the index is uncertain too, even at long wavelengths. In a magnet one shift for all transitions is crude, and those within an ion's own shell, which colour many such crystals, are missing. Its magnetic order, with its orbitals, has less symmetry than the given structure, and so adds to any difference between polarisations. Domains, or warmth, would average that part out.", "The remaining notes are on the crystal's structure and ground state.", "Its opposed V moments are equal, as in an antiferromagnet, and it counts as ferrimagnetic only because no symmetry relates their sites.", "In its magnetic order, a distortion strains the crystal by up to 0.5% and shifts atoms by up to 0.03 Å, which is averaged out in the structure that is given.", "Without a U, the gap in r²SCAN of a compound with moments on an open d shell can be several times too narrow."]}, "run_times": {"this_property": ["HSE06 single point with band energies (29 atoms, 18 k-points, bands at 6 k-points, spin-polarised): 2.8 min on 32 vCPUs (AMD EPYC).", "r²SCAN single point with independent-particle optics (29 atoms, 80 k-points, 40-point k-mesh for the optics, 300 bands, k·p interpolation between the k-points, spin-polarised): 2.8 min on 16 vCPUs (AMD EPYC).", "r²SCAN single point with independent-particle optics (29 atoms, 80 k-points, 1 k-point for the optics, 100 empty bands, spin-polarised): 5.5 min on 16 vCPUs (Intel Xeon).", "Together these used 3.7 vCPU-hours."]}}